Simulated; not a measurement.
{"material": "amorphous Ga₀.₅Y₀.₅O₀.₉₁N₀.₃₉ on 4H-SiC", "family": "amorphous insulators on GaN and silicon carbide", "design": {"channel": "4H-SiC", "host": "Ga", "guest": "Y", "share": 0.5, "nitrogen": 0.3}, "what": "one periodic stack of amorphous Ga₀.₅Y₀.₅O₀.₉₁N₀.₃₉ and 4H-SiC(0001), with two interfaces", "formula": "Ga24Y24C120H24N22O51Si120", "method": "Quenched from the melt with the learned potential PET-MAD, and partly relaxed in r²SCAN with the channel's inner planes held. The barriers use this stack's line-up, HSE06 edges for the channel, and dielectric-dependent PBE0 edges for the vibrating glass. The channel is two mirrored halves, whose backs are capped with hydrogen and face each other across a gap.", "check_against_measurements": {"summary": "Barriers for holes were compared with 18 photoemission values from three groups, mostly of simple oxides on GaN. A change of insulator within one group's values was 0.63 eV off, against 1.03 eV for predicting no change, but among the metal oxides alone it was hardly better than predicting no change. Barriers for electrons failed the same check (1.6 eV off, no better than no change), and oxynitrides, the interface's own dipole and the other properties are unchecked.", "properties": {"barrier for holes": {"bar": "missed, with an error in a change of 0.63 eV, where 0.5 was allowed and predicting no change gives 1.03", "least_change_taken_as_resolved": "0.65 eV"}}, "failed": {"barrier for electrons": "an error in a change of 1.63 eV, against a bar of 0.50 and 1.60 for predicting no change"}}, "known_limit": "Against 12 measured cases on GaN and SiC, ten of this method's conduction edges were within about 0.8 eV, as often high as low. MgO's was about 3 eV too low, and that of an oxide of Al and Ti 1.5 eV too high. So a change in the barrier for electrons between insulators was no better than predicting none.", "caveats": ["By our own rule, a cell is partly crystallised if its cations' strongest Bragg peak is over half a perfect crystal's. Glassy ones have 0.15 to 0.4 of it, and some lie between.", "The hybrid's gaps of these glasses can miss those of real films by about 2 eV either way. Silica's is 9.9 eV against a measured 8.9 (Afanas'ev and Stesmans, 2000), and MgO's barriers on GaN are 2.3 eV for holes and 0.1 for electrons, against a measured 1.2 and 2.8 (Supardan and colleagues, 2019)."], "quench_ps": 13.8, "partly_crystallised": false, "strongest_bragg_peak_of_the_cations": 0.202, "barriers_ev": {"electrons": -0.025, "holes": 0.714}, "r2scan_gap_at_one_k_point_ev": 1.896, "largest_force_left_ev_angstrom": 0.372, "structure_from_learned_potential": {"lattice_angstrom": [[9.228, 5.328, 0.0], [-9.228, 5.328, 0.0], [0.0, 0.0, 47.932]], "sites_fractional": [["Si", 0.9996, 0.4996, 0.572], ["Si", 0.1659, 0.8316, 0.5694], ["Si", 0.9985, 0.9991, 0.5707], ["Si", 0.1643, 0.3316, 0.5721], ["Si", 0.3353, 0.6666, 0.5714], ["Si", 0.3325, 0.1667, 0.5686], ["Si", 0.5001, 0.4972, 0.5733], ["Si", 0.6664, 0.8335, 0.5748], ["Si", 0.498, 0.9993, 0.5724], ["Si", 0.6712, 0.3345, 0.5722], ["Si", 0.8337, 0.6671, 0.573], ["Si", 0.831, 0.1665, 0.5725], ["C", 0.1677, 0.6648, 0.5586], ["C", 0.3334, 0.9987, 0.5577], ["C", 0.1652, 0.1672, 0.5576], ["C", 0.3335, 0.4985, 0.5591], ["C", 0.5018, 0.834, 0.5596], ["C", 0.5035, 0.334, 0.5589], ["C", 0.666, 0.6675, 0.5604], ["C", 0.83, 0.9991, 0.5597], ["C", 0.6657, 0.1659, 0.5592], ["C", 0.8342, 0.5007, 0.5587], ["C", 0.9992, 0.8321, 0.5578], ["C", 0.9975, 0.3318, 0.5593], ["Si", 0.1666, 0.6659, 0.519], ["Si", 0.3335, 0.9995, 0.5186], ["Si", 0.1661, 0.167, 0.5187], ["Si", 0.3336, 0.4998, 0.5195], ["Si", 0.5009, 0.8334, 0.5197], ["Si", 0.5013, 0.3343, 0.5192], ["Si", 0.6665, 0.6673, 0.5201], ["Si", 0.832, 0.9994, 0.5197], ["Si", 0.6666, 0.1666, 0.5195], ["Si", 0.8333, 0.5002, 0.5194], ["Si", 0.9994, 0.8328, 0.5189], ["Si", 0.9992, 0.3329, 0.5195], ["C", 0.1667, 0.5, 0.5062], ["C", 0.3333, 0.8333, 0.5062], ["C", 0.1667, 1.0, 0.5062], ["C", 0.3333, 0.3333, 0.5062], ["C", 0.5, 0.6667, 0.5062], ["C", 0.5, 0.1667, 0.5062], ["C", 0.6667, 0.5, 0.5062], ["C", 0.8333, 0.8333, 0.5062], ["C", 0.6667, 1.0, 0.5062], ["C", 0.8333, 0.3333, 0.5062], ["C", 0.0, 0.6667, 0.5062], ["C", 0.0, 0.1667, 0.5062], ["Si", 0.1667, 0.5, 0.4667], ["Si", 0.3333, 0.8333, 0.4667], ["Si", 0.1667, 1.0, 0.4667], ["Si", 0.3333, 0.3333, 0.4667], ["Si", 0.5, 0.6667, 0.4667], ["Si", 0.5, 0.1667, 0.4667], ["Si", 0.6667, 0.5, 0.4667], ["Si", 0.8333, 0.8333, 0.4667], ["Si", 0.6667, 1.0, 0.4667], ["Si", 0.8333, 0.3333, 0.4667], ["Si", 0.0, 0.6667, 0.4667], ["Si", 0.0, 0.1667, 0.4667], ["C", 0.1667, 0.6667, 0.4535], ["C", 0.3333, 0.0, 0.4535], ["C", 0.1667, 0.1667, 0.4535], ["C", 0.3333, 0.5, 0.4535], ["C", 0.5, 0.8333, 0.4535], ["C", 0.5, 0.3333, 0.4535], ["C", 0.6667, 0.6667, 0.4535], ["C", 0.8333, 0.0, 0.4535], ["C", 0.6667, 0.1667, 0.4535], ["C", 0.8333, 0.5, 0.4535], ["C", 0.0, 0.8333, 0.4535], ["C", 0.0, 0.3333, 0.4535], ["Si", 0.1667, 0.6667, 0.4141], ["Si", 0.3333, 0.0, 0.4141], ["Si", 0.1667, 0.1667, 0.4141], ["Si", 0.3333, 0.5, 0.4141], ["Si", 0.5, 0.8333, 0.4141], ["Si", 0.5, 0.3333, 0.4141], ["Si", 0.6667, 0.6667, 0.4141], ["Si", 0.8333, 0.0, 0.4141], ["Si", 0.6667, 0.1667, 0.4141], ["Si", 0.8333, 0.5, 0.4141], ["Si", 0.0, 0.8333, 0.4141], ["Si", 0.0, 0.3333, 0.4141], ["C", 1.0, 0.5, 0.4011], ["C", 0.1667, 0.8333, 0.4011], ["C", 0.0, 0.0, 0.4011], ["C", 0.1667, 0.3333, 0.4011], ["C", 0.3333, 0.6667, 0.4011], ["C", 0.3333, 0.1667, 0.4011], ["C", 0.5, 0.5, 0.4011], ["C", 0.6667, 0.8333, 0.4011], ["C", 0.5, 1.0, 0.4011], ["C", 0.6667, 0.3333, 0.4011], ["C", 0.8333, 0.6667, 0.4011], ["C", 0.8333, 0.1667, 0.4011], ["Si", 1.0, 0.5, 0.3616], ["Si", 0.1667, 0.8333, 0.3616], ["Si", 0.0, 0.0, 0.3616], ["Si", 0.1667, 0.3333, 0.3616], ["Si", 0.3333, 0.6667, 0.3616], ["Si", 0.3333, 0.1667, 0.3616], ["Si", 0.5, 0.5, 0.3616], ["Si", 0.6667, 0.8333, 0.3616], ["Si", 0.5, 1.0, 0.3616], ["Si", 0.6667, 0.3333, 0.3616], ["Si", 0.8333, 0.6667, 0.3616], ["Si", 0.8333, 0.1667, 0.3616], ["C", 0.1667, 0.6667, 0.3485], ["C", 0.3333, 0.0, 0.3485], ["C", 0.1667, 0.1667, 0.3485], ["C", 0.3333, 0.5, 0.3485], ["C", 0.5, 0.8333, 0.3485], ["C", 0.5, 0.3333, 0.3485], ["C", 0.6667, 0.6667, 0.3485], ["C", 0.8333, 0.0, 0.3485], ["C", 0.6667, 0.1667, 0.3485], ["C", 0.8333, 0.5, 0.3485], ["C", 0.0, 0.8333, 0.3485], ["C", 0.0, 0.3333, 0.3485], ["H", 0.1667, 0.6667, 0.3261], ["H", 0.3333, 0.0, 0.3261], ["H", 0.1667, 0.1667, 0.3261], ["H", 0.3333, 0.5, 0.3261], ["H", 0.5, 0.8333, 0.3261], ["H", 0.5, 0.3333, 0.3261], ["H", 0.6667, 0.6667, 0.3261], ["H", 0.8333, 0.0, 0.3261], ["H", 0.6667, 0.1667, 0.3261], ["H", 0.8333, 0.5, 0.3261], ["H", 0.0, 0.8333, 0.3261], ["H", 0.0, 0.3333, 0.3261], ["Si", 0.0028, 0.5091, 0.9991], ["Si", 0.1669, 0.8388, 0.9999], ["Si", 0.0006, 0.0039, 0.9992], ["Si", 0.1677, 0.3366, 0.0069], ["Si", 0.332, 0.6746, 0.9978], ["Si", 0.3354, 0.1697, 0.0016], ["Si", 0.5026, 0.5017, 0.9983], ["Si", 0.6655, 0.8363, 0.9977], ["Si", 0.4998, 0.0038, 0.9993], ["Si", 0.6723, 0.3384, 0.0002], ["Si", 0.8327, 0.6731, 0.0001], ["Si", 0.8316, 0.1669, 0.0002], ["C", 0.1674, 0.6708, 0.0126], ["C", 0.3338, 0.0031, 0.0135], ["C", 0.1685, 0.17, 0.0136], ["C", 0.3353, 0.5059, 0.0111], ["C", 0.4986, 0.8359, 0.0123], ["C", 0.503, 0.3369, 0.0129], ["C", 0.6641, 0.669, 0.0125], ["C", 0.8337, 0.002, 0.0128], ["C", 0.667, 0.1695, 0.013], ["C", 0.8361, 0.5048, 0.0131], ["C", 0.0009, 0.8382, 0.013], ["C", 0.0003, 0.3379, 0.012], ["Si", 0.1669, 0.6679, 0.0523], ["Si", 0.3338, 0.0002, 0.0527], ["Si", 0.1666, 0.1664, 0.0535], ["Si", 0.3348, 0.5022, 0.0526], ["Si", 0.4998, 0.834, 0.0519], ["Si", 0.5014, 0.3343, 0.0525], ["Si", 0.6662, 0.6672, 0.052], ["Si", 0.8325, 0.9993, 0.0521], ["Si", 0.6661, 0.1664, 0.0525], ["Si", 0.8339, 0.5011, 0.0525], ["Si", 0.9997, 0.8339, 0.0524], ["Si", 0.9994, 0.3341, 0.053], ["C", 0.1667, 0.5, 0.0655], ["C", 0.3333, 0.8333, 0.0655], ["C", 0.1667, 1.0, 0.0655], ["C", 0.3333, 0.3333, 0.0655], ["C", 0.5, 0.6667, 0.0655], ["C", 0.5, 0.1667, 0.0655], ["C", 0.6667, 0.5, 0.0655], ["C", 0.8333, 0.8333, 0.0655], ["C", 0.6667, 1.0, 0.0655], ["C", 0.8333, 0.3333, 0.0655], ["C", 0.0, 0.6667, 0.0655], ["C", 0.0, 0.1667, 0.0655], ["Si", 0.1667, 0.5, 0.1051], ["Si", 0.3333, 0.8333, 0.1051], ["Si", 0.1667, 1.0, 0.1051], ["Si", 0.3333, 0.3333, 0.1051], ["Si", 0.5, 0.6667, 0.1051], ["Si", 0.5, 0.1667, 0.1051], ["Si", 0.6667, 0.5, 0.1051], ["Si", 0.8333, 0.8333, 0.1051], ["Si", 0.6667, 1.0, 0.1051], ["Si", 0.8333, 0.3333, 0.1051], ["Si", 0.0, 0.6667, 0.1051], ["Si", 0.0, 0.1667, 0.1051], ["C", 0.1667, 0.6667, 0.1182], ["C", 0.3333, 0.0, 0.1182], ["C", 0.1667, 0.1667, 0.1182], ["C", 0.3333, 0.5, 0.1182], ["C", 0.5, 0.8333, 0.1182], ["C", 0.5, 0.3333, 0.1182], ["C", 0.6667, 0.6667, 0.1182], ["C", 0.8333, 0.0, 0.1182], ["C", 0.6667, 0.1667, 0.1182], ["C", 0.8333, 0.5, 0.1182], ["C", 0.0, 0.8333, 0.1182], ["C", 0.0, 0.3333, 0.1182], ["Si", 0.1667, 0.6667, 0.1576], ["Si", 0.3333, 0.0, 0.1576], ["Si", 0.1667, 0.1667, 0.1576], ["Si", 0.3333, 0.5, 0.1576], ["Si", 0.5, 0.8333, 0.1576], ["Si", 0.5, 0.3333, 0.1576], ["Si", 0.6667, 0.6667, 0.1576], ["Si", 0.8333, 0.0, 0.1576], ["Si", 0.6667, 0.1667, 0.1576], ["Si", 0.8333, 0.5, 0.1576], ["Si", 0.0, 0.8333, 0.1576], ["Si", 0.0, 0.3333, 0.1576], ["C", 1.0, 0.5, 0.1706], ["C", 0.1667, 0.8333, 0.1706], ["C", 0.0, 0.0, 0.1706], ["C", 0.1667, 0.3333, 0.1706], ["C", 0.3333, 0.6667, 0.1706], ["C", 0.3333, 0.1667, 0.1706], ["C", 0.5, 0.5, 0.1706], ["C", 0.6667, 0.8333, 0.1706], ["C", 0.5, 1.0, 0.1706], ["C", 0.6667, 0.3333, 0.1706], ["C", 0.8333, 0.6667, 0.1706], ["C", 0.8333, 0.1667, 0.1706], ["Si", 1.0, 0.5, 0.2101], ["Si", 0.1667, 0.8333, 0.2101], ["Si", 0.0, 0.0, 0.2101], ["Si", 0.1667, 0.3333, 0.2101], ["Si", 0.3333, 0.6667, 0.2101], ["Si", 0.3333, 0.1667, 0.2101], ["Si", 0.5, 0.5, 0.2101], ["Si", 0.6667, 0.8333, 0.2101], ["Si", 0.5, 1.0, 0.2101], ["Si", 0.6667, 0.3333, 0.2101], ["Si", 0.8333, 0.6667, 0.2101], ["Si", 0.8333, 0.1667, 0.2101], ["C", 0.1667, 0.6667, 0.2233], ["C", 0.3333, 0.0, 0.2233], ["C", 0.1667, 0.1667, 0.2233], ["C", 0.3333, 0.5, 0.2233], ["C", 0.5, 0.8333, 0.2233], ["C", 0.5, 0.3333, 0.2233], ["C", 0.6667, 0.6667, 0.2233], ["C", 0.8333, 0.0, 0.2233], ["C", 0.6667, 0.1667, 0.2233], ["C", 0.8333, 0.5, 0.2233], ["C", 0.0, 0.8333, 0.2233], ["C", 0.0, 0.3333, 0.2233], ["H", 0.1667, 0.6667, 0.2456], ["H", 0.3333, 0.0, 0.2456], ["H", 0.1667, 0.1667, 0.2456], ["H", 0.3333, 0.5, 0.2456], ["H", 0.5, 0.8333, 0.2456], ["H", 0.5, 0.3333, 0.2456], ["H", 0.6667, 0.6667, 0.2456], ["H", 0.8333, 0.0, 0.2456], ["H", 0.6667, 0.1667, 0.2456], ["H", 0.8333, 0.5, 0.2456], ["H", 0.0, 0.8333, 0.2456], ["H", 0.0, 0.3333, 0.2456], ["Y", 0.4877, 0.9515, 0.8159], ["Ga", 0.4848, 0.9287, 0.749], ["Ga", 0.4807, 0.4502, 0.8675], ["O", 0.3356, 0.1701, 0.967], ["O", 0.8299, 0.1761, 0.9664], ["Ga", 0.1587, 0.9978, 0.6183], ["Y", 0.2991, 0.2319, 0.8249], ["O", 0.5189, 0.5671, 0.8986], ["Ga", 0.4479, 0.4632, 0.6774], ["N", 0.3167, 0.9267, 0.764], ["O", 0.346, 0.6695, 0.6064], ["O", 0.9855, 0.6536, 0.7696], ["O", 0.4676, 0.8421, 0.9097], ["N", 0.0457, 0.0109, 0.7304], ["Y", 0.2455, 0.5493, 0.705], ["O", 0.8305, 0.6711, 0.9665], ["O", 0.7603, 0.3421, 0.713], ["N", 0.6675, 0.8393, 0.6141], ["O", 0.8353, 0.6768, 0.7181], ["O", 0.2502, 0.0258, 0.6508], ["O", 0.1783, 0.8504, 0.966], ["Y", 0.7298, 0.0151, 0.8737], ["O", 0.6876, 0.5783, 0.8525], ["O", 0.7379, 0.1235, 0.9147], ["O", 0.8266, 0.1634, 0.608], ["O", 0.9685, 0.1604, 0.7889], ["O", 0.3249, 0.1561, 0.6025], ["O", 0.4911, 0.4803, 0.9643], ["O", 0.8208, 0.8988, 0.8989], ["Y", 0.5195, 0.1944, 0.7039], ["O", 0.882, 0.4369, 0.8468], ["Ga", 0.4884, 0.8434, 0.6273], ["Y", 0.1031, 0.8355, 0.7348], ["Y", 0.8071, 0.9135, 0.7461], ["Y", 0.4819, 0.255, 0.6358], ["O", 0.3963, 0.7566, 0.7266], ["Y", 0.8486, 0.0077, 0.9389], ["Ga", 0.9519, 0.013, 0.8158], ["O", 0.4827, 0.5437, 0.7133], ["Ga", 0.2563, 0.8663, 0.6682], ["O", 0.5966, 0.1014, 0.852], ["Y", 0.0795, 0.6456, 0.8524], ["N", 0.4963, 0.4891, 0.6097], ["O", 0.1669, 0.3424, 0.6061], ["O", 0.0963, 0.2826, 0.7003], ["Ga", 0.5253, 0.8561, 0.6954], ["N", 0.9305, 0.3657, 0.6621], ["Ga", 0.3306, 0.014, 0.9458], ["N", 0.3554, 0.4761, 0.8429], ["N", 0.4081, 0.8233, 0.6635], ["O", 0.2939, 0.2546, 0.776], ["Ga", 0.3133, 0.5976, 0.8213], ["O", 0.1602, 0.8305, 0.6042], ["O", 0.5934, 0.8233, 0.8487], ["Ga", 0.6975, 0.6948, 0.6966], ["Ga", 0.3806, 0.1298, 0.7713], ["Ga", 0.0803, 0.3228, 0.6598], ["N", 0.2841, 0.4644, 0.6603], ["Ga", 0.8583, 0.0133, 0.6254], ["O", 0.4874, 0.2021, 0.9224], ["Ga", 0.8532, 0.6873, 0.7871], ["O", 0.904, 0.6081, 0.9151], ["O", 0.5767, 0.0339, 0.7142], ["N", 0.7803, 0.2982, 0.7919], ["O", 0.0892, 0.6205, 0.7158], ["N", 0.8362, 0.6656, 0.6086], ["Ga", 0.6713, 0.645, 0.627], ["Ga", 0.7778, 0.1437, 0.7743], ["Ga", 0.3294, 0.4948, 0.6224], ["O", 0.4905, 0.9927, 0.6065], ["O", 0.6769, 0.3262, 0.607], ["Y", 0.7523, 0.6767, 0.8951], ["O", 0.2577, 0.9631, 0.7009], ["Y", 0.658, 0.3454, 0.8306], ["N", 0.4969, 0.0089, 0.9626], ["O", 0.327, 0.6843, 0.9633], ["N", 0.4239, 0.6459, 0.7881], ["Y", 0.1489, 0.696, 0.9285], ["O", 0.4522, 0.1551, 0.8074], ["N", 0.0012, 0.0027, 0.6059], ["O", 0.5147, 0.2689, 0.746], ["O", 0.8959, 0.1051, 0.8426], ["O", 0.2221, 0.4641, 0.7474], ["N", 0.6805, 0.3445, 0.9628], ["Y", 0.1392, 0.0932, 0.688], ["Y", 0.8182, 0.168, 0.6962], ["Y", 0.9502, 0.3135, 0.8217], ["N", 0.3086, 0.7633, 0.839], ["Y", 0.0984, 0.2255, 0.7497], ["O", 0.0143, 0.0231, 0.9661], ["Ga", 0.9987, 0.6647, 0.6226], ["O", 0.9572, 0.1067, 0.6585], ["N", 0.4548, 0.2691, 0.8603], ["Ga", 0.6689, 0.1711, 0.9453], ["Y", 0.4336, 0.0831, 0.8834], ["O", 0.1663, 0.609, 0.8892], ["N", 0.6622, 0.5248, 0.7866], ["O", 0.1171, 0.029, 0.8293], ["O", 0.6289, 0.2071, 0.6592], ["Ga", 0.5003, 0.3293, 0.9493], ["Ga", 0.8389, 0.5231, 0.9493], ["Y", 0.9009, 0.5413, 0.6889], ["Y", 0.3974, 0.6808, 0.8778], ["N", 0.7074, 0.8735, 0.7013], ["Ga", 0.5022, 0.8367, 0.9467], ["N", 0.6632, 0.8418, 0.9625], ["O", 0.3901, 0.2675, 0.679], ["Y", 0.2171, 0.6433, 0.7692], ["O", 0.0635, 0.7177, 0.6586], ["N", 0.6457, 0.5725, 0.6644], ["O", 0.1205, 0.5239, 0.8087], ["N", 0.6277, 0.9545, 0.775], ["N", 0.8356, 0.8451, 0.7945], ["O", 0.0036, 0.5232, 0.9646], ["Ga", 0.7936, 0.29, 0.6331], ["O", 0.2481, 0.9238, 0.9125], ["Y", 0.6195, 0.6877, 0.8179], ["Y", 0.7549, 0.42, 0.7573], ["Y", 0.4483, 0.4857, 0.7605], ["O", 0.8646, 0.1491, 0.7392], ["O", 0.9985, 0.5059, 0.6063]]}, "structure_after_r2scan": {"lattice_angstrom": [[9.228, 5.328, 0.0], [-9.228, 5.328, 0.0], [0.0, 0.0, 47.932]], "sites_fractional": [["Si", 0.9987, 0.4965, 0.5721], ["Si", 0.1646, 0.8282, 0.5697], ["Si", 0.9989, 0.9971, 0.5707], ["Si", 0.1632, 0.3289, 0.572], ["Si", 0.3333, 0.6631, 0.5714], ["Si", 0.3323, 0.1637, 0.57], ["Si", 0.4974, 0.4946, 0.5731], ["Si", 0.6651, 0.8296, 0.5746], ["Si", 0.4971, 0.9955, 0.5725], ["Si", 0.6711, 0.331, 0.5722], ["Si", 0.8326, 0.6639, 0.5733], ["Si", 0.8302, 0.1626, 0.5724], ["C", 0.1668, 0.6624, 0.5586], ["C", 0.3323, 0.9964, 0.5582], ["C", 0.1663, 0.1653, 0.5579], ["C", 0.3318, 0.4961, 0.5588], ["C", 0.5004, 0.8305, 0.5595], ["C", 0.5023, 0.3309, 0.5594], ["C", 0.665, 0.6642, 0.5603], ["C", 0.8295, 0.9962, 0.5596], ["C", 0.665, 0.1626, 0.5592], ["C", 0.8336, 0.4983, 0.5588], ["C", 0.9983, 0.8294, 0.5579], ["C", 0.9965, 0.3288, 0.5593], ["Si", 0.1665, 0.6656, 0.5191], ["Si", 0.3332, 0.9993, 0.519], ["Si", 0.1666, 0.1667, 0.519], ["Si", 0.3332, 0.4993, 0.5194], ["Si", 0.5007, 0.8328, 0.5197], ["Si", 0.5008, 0.3334, 0.5195], ["Si", 0.6664, 0.6666, 0.5201], ["Si", 0.8319, 0.9989, 0.5196], ["Si", 0.6665, 0.166, 0.5195], ["Si", 0.8333, 0.4998, 0.5195], ["Si", 0.9992, 0.8322, 0.519], ["Si", 0.999, 0.3324, 0.5196], ["C", 0.1667, 0.5, 0.5062], ["C", 0.3333, 0.8333, 0.5062], ["C", 0.1667, 1.0, 0.5062], ["C", 0.3333, 0.3333, 0.5062], ["C", 0.5, 0.6667, 0.5062], ["C", 0.5, 0.1667, 0.5062], ["C", 0.6667, 0.5, 0.5062], ["C", 0.8333, 0.8333, 0.5062], ["C", 0.6667, 1.0, 0.5062], ["C", 0.8333, 0.3333, 0.5062], ["C", 0.0, 0.6667, 0.5062], ["C", 0.0, 0.1667, 0.5062], ["Si", 0.1667, 0.5, 0.4667], ["Si", 0.3333, 0.8333, 0.4667], ["Si", 0.1667, 1.0, 0.4667], ["Si", 0.3333, 0.3333, 0.4667], ["Si", 0.5, 0.6667, 0.4667], ["Si", 0.5, 0.1667, 0.4667], ["Si", 0.6667, 0.5, 0.4667], ["Si", 0.8333, 0.8333, 0.4667], ["Si", 0.6667, 1.0, 0.4667], ["Si", 0.8333, 0.3333, 0.4667], ["Si", 0.0, 0.6667, 0.4667], ["Si", 0.0, 0.1667, 0.4667], ["C", 0.1667, 0.6667, 0.4535], ["C", 0.3333, 0.0, 0.4535], ["C", 0.1667, 0.1667, 0.4535], ["C", 0.3333, 0.5, 0.4535], ["C", 0.5, 0.8333, 0.4535], ["C", 0.5, 0.3333, 0.4535], ["C", 0.6667, 0.6667, 0.4535], ["C", 0.8333, 0.0, 0.4535], ["C", 0.6667, 0.1667, 0.4535], ["C", 0.8333, 0.5, 0.4535], ["C", 0.0, 0.8333, 0.4535], ["C", 0.0, 0.3333, 0.4535], ["Si", 0.1667, 0.6667, 0.4141], ["Si", 0.3333, 0.0, 0.4141], ["Si", 0.1667, 0.1667, 0.4141], ["Si", 0.3333, 0.5, 0.4141], ["Si", 0.5, 0.8333, 0.4141], ["Si", 0.5, 0.3333, 0.4141], ["Si", 0.6667, 0.6667, 0.4141], ["Si", 0.8333, 0.0, 0.4141], ["Si", 0.6667, 0.1667, 0.4141], ["Si", 0.8333, 0.5, 0.4141], ["Si", 0.0, 0.8333, 0.4141], ["Si", 0.0, 0.3333, 0.4141], ["C", 1.0, 0.5, 0.4011], ["C", 0.1667, 0.8333, 0.4011], ["C", 0.0, 0.0, 0.4011], ["C", 0.1667, 0.3333, 0.4011], ["C", 0.3333, 0.6667, 0.4011], ["C", 0.3333, 0.1667, 0.4011], ["C", 0.5, 0.5, 0.4011], ["C", 0.6667, 0.8333, 0.4011], ["C", 0.5, 1.0, 0.4011], ["C", 0.6667, 0.3333, 0.4011], ["C", 0.8333, 0.6667, 0.4011], ["C", 0.8333, 0.1667, 0.4011], ["Si", 1.0, 0.5, 0.3616], ["Si", 0.1667, 0.8333, 0.3616], ["Si", 0.0, 0.0, 0.3616], ["Si", 0.1667, 0.3333, 0.3616], ["Si", 0.3333, 0.6667, 0.3616], ["Si", 0.3333, 0.1667, 0.3616], ["Si", 0.5, 0.5, 0.3616], ["Si", 0.6667, 0.8333, 0.3616], ["Si", 0.5, 1.0, 0.3616], ["Si", 0.6667, 0.3333, 0.3616], ["Si", 0.8333, 0.6667, 0.3616], ["Si", 0.8333, 0.1667, 0.3616], ["C", 0.1667, 0.6667, 0.3485], ["C", 0.3333, 0.0, 0.3485], ["C", 0.1667, 0.1667, 0.3485], ["C", 0.3333, 0.5, 0.3485], ["C", 0.5, 0.8333, 0.3485], ["C", 0.5, 0.3333, 0.3485], ["C", 0.6667, 0.6667, 0.3485], ["C", 0.8333, 0.0, 0.3485], ["C", 0.6667, 0.1667, 0.3485], ["C", 0.8333, 0.5, 0.3485], ["C", 0.0, 0.8333, 0.3485], ["C", 0.0, 0.3333, 0.3485], ["H", 0.1667, 0.6667, 0.3261], ["H", 0.3333, 0.0, 0.3261], ["H", 0.1667, 0.1667, 0.3261], ["H", 0.3333, 0.5, 0.3261], ["H", 0.5, 0.8333, 0.3261], ["H", 0.5, 0.3333, 0.3261], ["H", 0.6667, 0.6667, 0.3261], ["H", 0.8333, 0.0, 0.3261], ["H", 0.6667, 0.1667, 0.3261], ["H", 0.8333, 0.5, 0.3261], ["H", 0.0, 0.8333, 0.3261], ["H", 0.0, 0.3333, 0.3261], ["Si", 0.0025, 0.5092, 0.9991], ["Si", 0.1664, 0.8393, 0.9996], ["Si", 0.0008, 0.0047, 0.9995], ["Si", 0.1674, 0.3364, 0.0066], ["Si", 0.331, 0.6731, 0.9984], ["Si", 0.3363, 0.1722, 0.0002], ["Si", 0.5009, 0.5007, 0.9983], ["Si", 0.6649, 0.8353, 0.9982], ["Si", 0.4985, 0.0028, 0.9992], ["Si", 0.6697, 0.3397, 0.9988], ["Si", 0.8325, 0.6726, 0.9997], ["Si", 0.8301, 0.1676, 0.9992], ["C", 0.1668, 0.6713, 0.0128], ["C", 0.3333, 0.0044, 0.0131], ["C", 0.169, 0.1706, 0.0135], ["C", 0.3345, 0.5055, 0.0117], ["C", 0.4981, 0.8356, 0.0126], ["C", 0.5023, 0.3369, 0.0129], ["C", 0.6643, 0.6685, 0.0125], ["C", 0.8333, 0.0033, 0.0127], ["C", 0.6661, 0.1706, 0.0124], ["C", 0.8348, 0.5041, 0.0128], ["C", 0.0002, 0.838, 0.013], ["C", 0.9995, 0.3375, 0.0117], ["Si", 0.1667, 0.668, 0.0522], ["Si", 0.3337, 0.0007, 0.0523], ["Si", 0.1671, 0.1666, 0.0532], ["Si", 0.3345, 0.5018, 0.0527], ["Si", 0.4995, 0.8339, 0.0519], ["Si", 0.5014, 0.334, 0.0522], ["Si", 0.6663, 0.6668, 0.0519], ["Si", 0.8324, 0.9996, 0.052], ["Si", 0.6659, 0.1668, 0.052], ["Si", 0.8334, 0.5008, 0.0522], ["Si", 0.9995, 0.8338, 0.0522], ["Si", 0.9992, 0.3337, 0.0528], ["C", 0.1667, 0.5, 0.0655], ["C", 0.3333, 0.8333, 0.0655], ["C", 0.1667, 1.0, 0.0655], ["C", 0.3333, 0.3333, 0.0655], ["C", 0.5, 0.6667, 0.0655], ["C", 0.5, 0.1667, 0.0655], ["C", 0.6667, 0.5, 0.0655], ["C", 0.8333, 0.8333, 0.0655], ["C", 0.6667, 1.0, 0.0655], ["C", 0.8333, 0.3333, 0.0655], ["C", 0.0, 0.6667, 0.0655], ["C", 0.0, 0.1667, 0.0655], ["Si", 0.1667, 0.5, 0.1051], ["Si", 0.3333, 0.8333, 0.1051], ["Si", 0.1667, 1.0, 0.1051], ["Si", 0.3333, 0.3333, 0.1051], ["Si", 0.5, 0.6667, 0.1051], ["Si", 0.5, 0.1667, 0.1051], ["Si", 0.6667, 0.5, 0.1051], ["Si", 0.8333, 0.8333, 0.1051], ["Si", 0.6667, 1.0, 0.1051], ["Si", 0.8333, 0.3333, 0.1051], ["Si", 0.0, 0.6667, 0.1051], ["Si", 0.0, 0.1667, 0.1051], ["C", 0.1667, 0.6667, 0.1182], ["C", 0.3333, 0.0, 0.1182], ["C", 0.1667, 0.1667, 0.1182], ["C", 0.3333, 0.5, 0.1182], ["C", 0.5, 0.8333, 0.1182], ["C", 0.5, 0.3333, 0.1182], ["C", 0.6667, 0.6667, 0.1182], ["C", 0.8333, 0.0, 0.1182], ["C", 0.6667, 0.1667, 0.1182], ["C", 0.8333, 0.5, 0.1182], ["C", 0.0, 0.8333, 0.1182], ["C", 0.0, 0.3333, 0.1182], ["Si", 0.1667, 0.6667, 0.1576], ["Si", 0.3333, 0.0, 0.1576], ["Si", 0.1667, 0.1667, 0.1576], ["Si", 0.3333, 0.5, 0.1576], ["Si", 0.5, 0.8333, 0.1576], ["Si", 0.5, 0.3333, 0.1576], ["Si", 0.6667, 0.6667, 0.1576], ["Si", 0.8333, 0.0, 0.1576], ["Si", 0.6667, 0.1667, 0.1576], ["Si", 0.8333, 0.5, 0.1576], ["Si", 0.0, 0.8333, 0.1576], ["Si", 0.0, 0.3333, 0.1576], ["C", 1.0, 0.5, 0.1706], ["C", 0.1667, 0.8333, 0.1706], ["C", 0.0, 0.0, 0.1706], ["C", 0.1667, 0.3333, 0.1706], ["C", 0.3333, 0.6667, 0.1706], ["C", 0.3333, 0.1667, 0.1706], ["C", 0.5, 0.5, 0.1706], ["C", 0.6667, 0.8333, 0.1706], ["C", 0.5, 1.0, 0.1706], ["C", 0.6667, 0.3333, 0.1706], ["C", 0.8333, 0.6667, 0.1706], ["C", 0.8333, 0.1667, 0.1706], ["Si", 1.0, 0.5, 0.2101], ["Si", 0.1667, 0.8333, 0.2101], ["Si", 0.0, 0.0, 0.2101], ["Si", 0.1667, 0.3333, 0.2101], ["Si", 0.3333, 0.6667, 0.2101], ["Si", 0.3333, 0.1667, 0.2101], ["Si", 0.5, 0.5, 0.2101], ["Si", 0.6667, 0.8333, 0.2101], ["Si", 0.5, 1.0, 0.2101], ["Si", 0.6667, 0.3333, 0.2101], ["Si", 0.8333, 0.6667, 0.2101], ["Si", 0.8333, 0.1667, 0.2101], ["C", 0.1667, 0.6667, 0.2233], ["C", 0.3333, 0.0, 0.2233], ["C", 0.1667, 0.1667, 0.2233], ["C", 0.3333, 0.5, 0.2233], ["C", 0.5, 0.8333, 0.2233], ["C", 0.5, 0.3333, 0.2233], ["C", 0.6667, 0.6667, 0.2233], ["C", 0.8333, 0.0, 0.2233], ["C", 0.6667, 0.1667, 0.2233], ["C", 0.8333, 0.5, 0.2233], ["C", 0.0, 0.8333, 0.2233], ["C", 0.0, 0.3333, 0.2233], ["H", 0.1667, 0.6667, 0.2456], ["H", 0.3333, 0.0, 0.2456], ["H", 0.1667, 0.1667, 0.2456], ["H", 0.3333, 0.5, 0.2456], ["H", 0.5, 0.8333, 0.2456], ["H", 0.5, 0.3333, 0.2456], ["H", 0.6667, 0.6667, 0.2456], ["H", 0.8333, 0.0, 0.2456], ["H", 0.6667, 0.1667, 0.2456], ["H", 0.8333, 0.5, 0.2456], ["H", 0.0, 0.8333, 0.2456], ["H", 0.0, 0.3333, 0.2456], ["Y", 0.4667, 0.9185, 0.8138], ["Ga", 0.4767, 0.894, 0.7486], ["Ga", 0.4858, 0.3929, 0.8715], ["O", 0.34, 0.1763, 0.9657], ["O", 0.8252, 0.176, 0.9651], ["Ga", 0.1567, 0.992, 0.6186], ["Y", 0.2971, 0.1873, 0.8274], ["O", 0.5332, 0.481, 0.9076], ["Ga", 0.4298, 0.4345, 0.6783], ["N", 0.3121, 0.8915, 0.766], ["O", 0.3431, 0.663, 0.6064], ["O", 0.984, 0.6123, 0.771], ["O", 0.4584, 0.807, 0.9103], ["N", 0.038, 0.9691, 0.7316], ["Y", 0.2285, 0.5114, 0.7073], ["O", 0.8323, 0.67, 0.9661], ["O", 0.7538, 0.3051, 0.7136], ["N", 0.6644, 0.8307, 0.614], ["O", 0.8119, 0.636, 0.7201], ["O", 0.2115, 0.9851, 0.6531], ["O", 0.1777, 0.8492, 0.9657], ["Y", 0.7248, 0.9662, 0.8745], ["O", 0.6827, 0.5212, 0.8543], ["O", 0.7002, 0.095, 0.9126], ["O", 0.8226, 0.1528, 0.6079], ["O", 0.9599, 0.1131, 0.7897], ["O", 0.3266, 0.1526, 0.6045], ["O", 0.485, 0.4801, 0.9648], ["O", 0.8302, 0.8841, 0.903], ["Y", 0.5085, 0.1605, 0.702], ["O", 0.88, 0.3918, 0.848], ["Ga", 0.4871, 0.8364, 0.6267], ["Y", 0.107, 0.8002, 0.7358], ["Y", 0.8006, 0.866, 0.7455], ["Y", 0.4958, 0.282, 0.6353], ["O", 0.3826, 0.7226, 0.7264], ["Y", 0.8476, 0.0027, 0.94], ["Ga", 0.9475, 0.9662, 0.8156], ["O", 0.4719, 0.5092, 0.7144], ["Ga", 0.2465, 0.8401, 0.668], ["O", 0.5946, 0.0419, 0.8498], ["Y", 0.0792, 0.5966, 0.8534], ["N", 0.4912, 0.4871, 0.6094], ["O", 0.165, 0.3371, 0.606], ["O", 0.0878, 0.2504, 0.7014], ["Ga", 0.5149, 0.8237, 0.6952], ["N", 0.9196, 0.335, 0.663], ["Ga", 0.3311, 0.0179, 0.9462], ["N", 0.356, 0.4306, 0.8493], ["N", 0.4092, 0.8139, 0.6628], ["O", 0.2862, 0.2155, 0.7774], ["Ga", 0.3139, 0.5449, 0.8248], ["O", 0.1564, 0.8239, 0.6046], ["O", 0.6174, 0.7384, 0.8626], ["Ga", 0.6802, 0.6551, 0.6971], ["Ga", 0.3743, 0.096, 0.771], ["Ga", 0.071, 0.2961, 0.6601], ["N", 0.2726, 0.4437, 0.6608], ["Ga", 0.8539, 0.0003, 0.625], ["O", 0.4897, 0.1918, 0.9228], ["Ga", 0.8481, 0.6421, 0.7879], ["O", 0.9122, 0.6059, 0.9145], ["O", 0.5693, 0.0024, 0.7145], ["N", 0.7792, 0.2558, 0.7921], ["O", 0.0743, 0.5844, 0.7158], ["N", 0.833, 0.6611, 0.6092], ["Ga", 0.6654, 0.6384, 0.627], ["Ga", 0.7681, 0.0955, 0.7752], ["Ga", 0.3225, 0.4883, 0.623], ["O", 0.4904, 0.9858, 0.6065], ["O", 0.679, 0.3228, 0.6069], ["Y", 0.7515, 0.6606, 0.8937], ["O", 0.2602, 0.9365, 0.702], ["Y", 0.6594, 0.3097, 0.8303], ["N", 0.494, 0.0034, 0.9626], ["O", 0.3258, 0.6797, 0.964], ["N", 0.4189, 0.5887, 0.7912], ["Y", 0.1583, 0.6911, 0.9294], ["O", 0.4508, 0.1234, 0.8068], ["N", 0.0021, 0.0011, 0.6057], ["O", 0.5055, 0.2344, 0.7453], ["O", 0.8889, 0.0525, 0.8432], ["O", 0.213, 0.4251, 0.7493], ["N", 0.6782, 0.3488, 0.9613], ["Y", 0.1298, 0.061, 0.6888], ["Y", 0.8131, 0.1335, 0.6977], ["Y", 0.9396, 0.2619, 0.8231], ["N", 0.3199, 0.7175, 0.8413], ["Y", 0.09, 0.184, 0.751], ["O", 0.0151, 0.0249, 0.9665], ["Ga", 0.9946, 0.6563, 0.623], ["O", 0.9461, 0.0805, 0.6593], ["N", 0.4583, 0.2158, 0.8606], ["Ga", 0.6579, 0.1695, 0.9445], ["Y", 0.4665, 0.0507, 0.8876], ["O", 0.1623, 0.5764, 0.8918], ["N", 0.6581, 0.477, 0.7891], ["O", 0.1142, 0.9829, 0.8283], ["O", 0.6201, 0.2052, 0.6585], ["Ga", 0.5088, 0.3554, 0.9418], ["Ga", 0.8427, 0.5235, 0.9486], ["Y", 0.8885, 0.5061, 0.689], ["Y", 0.3871, 0.6317, 0.881], ["N", 0.6956, 0.8368, 0.7017], ["Ga", 0.5016, 0.8333, 0.9475], ["N", 0.6624, 0.8401, 0.9631], ["O", 0.3761, 0.24, 0.679], ["Y", 0.2141, 0.5959, 0.7734], ["O", 0.0531, 0.6861, 0.6597], ["N", 0.6271, 0.5414, 0.6632], ["O", 0.1194, 0.4743, 0.8128], ["N", 0.6119, 0.9098, 0.7758], ["N", 0.8242, 0.796, 0.796], ["O", 0.0055, 0.5227, 0.9647], ["Ga", 0.7853, 0.2715, 0.6336], ["O", 0.2637, 0.9149, 0.9131], ["Y", 0.6163, 0.6341, 0.8212], ["Y", 0.7485, 0.3758, 0.7575], ["Y", 0.4451, 0.441, 0.7613], ["O", 0.8557, 0.1031, 0.7403], ["O", 0.9982, 0.5016, 0.6062]]}, "definitions": "The barrier for holes is the channel's valence edge less the insulator's, and that for electrons is the insulator's conduction edge less the channel's. By our own rule, the glass's valence edge passes over one filled level for every 20 anions, which in oxides usually puts it 0.2 to 0.7 eV under the highest, and with nitrogen can put it further. Its conduction edge passes over up to as many empty levels that are spread over fewer than ten atoms.", "run_times": ["r²SCAN and HSE06 on the channel's crystal (8 atoms): 8 s on 16 vCPUs (Intel Xeon).", "melt, quench and vibrations of the glass with PET-MAD, 6 runs (115 atoms): 844 to 1,939 s each on 4 vCPUs (AMD EPYC, Intel Xeon).", "r²SCAN relaxation of the glass in the DFT code, 6 runs (115 atoms): 233 to 443 s each on 16 vCPUs (Intel Xeon).", "levels of the glass in the DFT code, once with HSE06 and twice with dielectric-dependent PBE0, 6 runs (115 atoms): 599 to 1,135 s each on 16 vCPUs (Intel Xeon).", "melt and quench of the insulator on the channel with PET-MAD, 10 runs (289 atoms): 1,073 to 1,561 s each on 16 vCPUs (AMD EPYC).", "r²SCAN relaxation of the stack in the DFT code, 10 runs (385 atoms): 336 to 670 s each on 16 vCPUs (Intel Xeon)."]}